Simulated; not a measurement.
{"formula": "SrAgZn", "space_group": "C2/m", "property": "orbital make-up of the electronic states", "method": {"name": "r²SCAN, with Löwdin's projections of the states", "program": "our DFT code", "known_error": "In our tests on 61 crystals, our DFT code and VASP agreed within 0.05 eV on a centre and 1 point on a share nine times in ten, but another choice of orbitals often changes a share by 10 to 60% of itself, and typically moves a centre by 0.1 eV, or by 0.3 for an early metal's d and 0.7 for a metal's p."}, "notes": ["Our DFT code projects the states on free atoms' orbitals, made orthogonal by Löwdin's method, and our own script averages over energy, so counts and shares are approximate.", "A shell's centre is the mean energy of the middle 80% of its filled states, over all its element's atoms, and its marks are the means around their 10% and 90% points. Its count includes its share of the bonds, so a formally empty shell has one too.", "In our tests against measurement (in arXiv:1505.05245 and arXiv:2007.11150), r²SCAN put the d states of Zn and Cd 1.6 to 3.2 eV too high.", "Energies are from the Fermi level, and states are counted down to −12 eV, or −17 for Zn 3d. A shell may have gaps between its marks, so its centre is a mean and needn't be a level. Weight in a distant band can pull a mark far out, and the centre too.", "Densities of states are of both spins, and are converged to about 5%, except beside narrow peaks and in dips. Those at the Fermi level are averaged over about 0.1 eV, so beside a steep edge they take in its tail.", "The empty d shell of Sr is projected on for the shares, and not for the counts.", "The d shell of Sr is wide enough to take in part of the neighbours' states, so its weight at the Fermi level can be too high."], "caution": "Some of these results are doubtful; see the notes after them.", "structure": {"cell": {"a": 11.062, "b": 4.73, "c": 7.791, "beta": 133.67}, "sites": [["Sr", "4i", 0.0485, 0, 0.3008], ["Ag", "4i", 0.3275, 0, 0.2609], ["Zn", "4i", 0.338, 0, 0.8971]], "relaxed_in": "r²SCAN", "starting_structure": "a calculated one from the Alexandria database"}, "values": {"filled_shells": {"Ag 4d": {"electrons_per_atom": 9.9, "centre_eV": -5.02, "lower_mark_eV": -5.6, "upper_mark_eV": -4.5}, "Zn 3d": {"electrons_per_atom": 10.0, "centre_eV": -7.42, "lower_mark_eV": -7.6, "upper_mark_eV": -7.3}}, "states_at_the_fermi_level_per_eV_per_atom": 0.58, "mean_states_per_eV_per_atom_in_ranges_from_the_fermi_level": {"−1.5 to 0 eV": 0.37, "−0.3 to 0 eV": 0.55, "0 to 0.3 eV": 0.6, "0 to 1.5 eV": 0.56}, "shares_at_the_fermi_level_percent": {"Sr 4d": 44, "Ag 4d": 2, "the rest": 54}, "states_at_the_fermi_level_per_eV_per_atom_of_its_element": {"Sr 4d": 0.77, "Ag 4d": 0.032, "Zn 3d": 0.005}}, "ground_state": {"method": "r²SCAN", "program": "our DFT code", "energy_above_hull_meV_per_atom": 17, "magnetic_order": "none"}, "notes_on_the_results": {"notes": ["Within 1.5 eV of the Fermi level the density of states, per eV and atom and averaged over about 0.1 eV, is highest (0.69) at +0.50 eV. Within 1.5 eV of the Fermi level it is lowest (0.25) at −1.20 eV.", "The rest of the states lies in shells that aren't named, such as most elements' outer s, or in no orbital, as between the atoms. At the Fermi level it is so large that the named shells are a poor description. Most metals' empty p shells aren't projected on, so their neighbours' counts and shares take in part of that weight."]}, "run_times": {"this_property": ["Our DFT code, r²SCAN single point with density of states, 2 runs (6 atoms, 9×9×9 k-mesh, 16×16×16 k-mesh for the density of states): 38 s each on 16 vCPUs (AMD EPYC).", "Of these, the runs added for the analysis of the shells (methods run: r²SCAN) used 10 vCPU-minutes.", "Of these, the runs added for the analysis of the Fermi level (methods run: r²SCAN) used 10 vCPU-minutes.", "A calculation may also rest on runs that weren't added for it."]}}